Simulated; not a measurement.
{"formula": "RbGdS2", "space_group": "R-3m", "property": "infrared spectrum", "method": {"name": "r²SCAN+rVV10, from the harmonic vibrations at Γ and the Born charges, with those charges from Berry phases, and with the electronic permittivity in HSE06", "program": "dft", "known_error": "In our tests of r²SCAN on 200 measured infrared and Raman lines of 41 crystals, half of the frequencies were within 1.6% and nine in ten within 7%, soft ones worst, but no intensity was compared with a measurement; none of those tests was on a magnet."}, "notes": ["In our tests HSE06's electronic permittivity was 5% below the measured one in MnO, and 7 to 25% below PBEsol+U's in four oxides.", "By symmetry, the optical modes are A1g + Eg, seen in Raman spectra alone; and 2A2u + 2Eu, seen in infrared spectra alone.", "Only a few kinds of bond are examined in naming a mode's motion, so it may also stretch others.", "The magnetic order has less symmetry than the atoms, and the modes are averaged over its domains, so any splitting that it causes is left out.", "The lines are at their harmonic, transverse frequencies. Stability away from Γ wasn't calculated. Intensities are areas, averaged over directions and for a mole of the formula as it's written. A relative one has the largest as 100, and is null where symmetry forbids the line. Brackets give the direction of the field that is absorbed. Only the main shares of the kinetic energy are given.", "The remaining notes are on the crystal's structure and ground state.", "The gap in r²SCAN+rVV10 is typically 20 to 30% too narrow, by our tests.", "r²SCAN+rVV10 can choose the wrong magnetic order, or give one to a crystal that really has none."], "structure": {"cell": {"a": 4.091, "c": 22.829}, "sites": [["Rb", "3a", 0, 0, 0], ["Gd", "3b", 0, 0, 0.5], ["S", "6c", 0, 0, 0.2318]], "relaxed_in": "r²SCAN+rVV10", "starting_structure": "a measured one from the Crystallography Open Database"}, "values": {"infrared_active_lines": 4, "strongest_line_cm-1": 175, "its_intensity_km_per_mol": 1124, "total_intensity_km_per_mol": 1394, "highest_polar_longitudinal_frequency_cm-1": 293, "lines": [{"frequency_cm-1": 74, "symmetry": "Eu (⊥ c)", "relative_intensity": 0, "raman_active": false, "kinetic_energy": "Rb 70%, Gd 29%"}, {"frequency_cm-1": 125, "symmetry": "A2u (∥ c)", "relative_intensity": 5, "raman_active": false, "kinetic_energy": "Rb 72%, Gd 19%"}, {"frequency_cm-1": 175, "symmetry": "Eu (⊥ c)", "relative_intensity": 100, "raman_active": false, "kinetic_energy": "S 78%, Gd 20%", "motion": "stretches Gd–S"}, {"frequency_cm-1": 210, "symmetry": "Eg", "relative_intensity": null, "raman_active": true, "kinetic_energy": "S 100%", "motion": "stretches Gd–S"}, {"frequency_cm-1": 235, "symmetry": "A2u (∥ c)", "relative_intensity": 19, "raman_active": false, "kinetic_energy": "S 71%, Gd 29%", "motion": "stretches Gd–S"}, {"frequency_cm-1": 270, "symmetry": "A1g", "relative_intensity": null, "raman_active": true, "kinetic_energy": "S 100%"}]}, "ground_state": {"method": "r²SCAN+rVV10", "program": "dft", "energy_above_hull_meV_per_atom": 0, "magnetic_order": "antiferromagnetic"}, "notes_on_the_results": {"notes": ["The Born charges, as means over directions and each element's atoms, are 1.28 for Rb, 3.52 for Gd and −2.40 for S. A line's dipole needn't follow from the mean Born charges, since their principal values run from 1.03 to 1.80 for Rb, from 1.92 to 4.32 for Gd and from −2.67 to −1.86 for S."]}, "run_times": {"this_property": ["r²SCAN+rVV10 finite-difference Γ-point phonons with their ground state (8 atoms, 80 k-points, spin-polarised): 2.2 min on 16 vCPUs (AMD EPYC).", "r²SCAN+rVV10 single point with Berry-phase polarisation, 9 runs (8 atoms, 196 k-points, spin-polarised): 12 to 26 s each on 16 vCPUs (AMD EPYC), summing to 2.8 min.", "HSE06 single point (8 atoms, 25 k-points, spin-polarised): 20 s on 16 vCPUs (AMD EPYC).", "HSE06 DFPT permittivity and Born charges with their ground state (8 atoms, 25 k-points, 256-point k-mesh for the field's response in a reduced basis, 400-point k-mesh for the sum of the electric susceptibility, 3×3×3 k-mesh for the exact exchange in that response, spin-polarised): 65 min on 32 vCPUs (Intel Xeon).", "Together these used 36 vCPU-hours."]}}